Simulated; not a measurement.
{"series": "A free film of HfO2 with faces that come from the fluorite cube's {111}, 5 layers of cations thick, at +3% biaxial strain, bare", "what_changes": "the phase and its face", "about": "These values are gathered from the members' own records, and the series may have further members that aren't given here. A pair of members is compared in the methods that have both. The methods disagree on it if two put it in opposite orders, each by more than any stated margin, and it's otherwise too close to tell if one is within that margin. Signs are counted likewise. A percentage is null where the mean size is within the margin. Agreement between methods doesn't show that they're right.", "quantities": [{"quantity": "the mean surface energy of its two faces, in J/m²", "methods_and_checks": ["Single points, in VASP unless another code is named, on r²SCAN+rVV10 structures that the learned potential PET-MAD searched, at 0 K with static nuclei. One-shot HSE06 is HSE06's energy and levels on r²SCAN+rVV10's orbitals, without self-consistency. r²SCAN+rVV10's bare surface energies, as means over Wulff shapes, against 17 measured on oxides, nearly all by calorimetry on powders: 28% off on average (our mark is 25%), and 7 are too large in size; the changes between them are 79% off (mark 50%), and 37 of 49 go the right way. This missed our marks. The measurements disagree too: monoclinic ZrO2 has 3.45 J/m² by its heat of solution (Radha et al., 2009), and 1.93 by that of adsorbing water (Drazin and Castro, 2015). r²SCAN+rVV10's shifts of the outer atoms, against 18 from diffraction on TiO2, Al2O3, MgO and ZnO: 64% off on average (our mark is 40%), and 12 are too large in size; 16 of 18 have the right sign. This missed our marks. A search with twice the effort, from another seed, found a lower form, by over 0.02 J/m², in 0 of 40 bare films that keep their phase. The largest gain was 0.00 J/m², or 0% of their mean surface energy. The records give the forms so found, but a film with no such start may have missed as much."], "members": [{"member": "antipolar orthorhombic (Pbca), (211)", "note": "A film that we count as having left this phase is 0.14 J/m² lower in r²SCAN+rVV10. Any faces with which it leaves its phase are passed over, so its faces needn't be those that it has at other thicknesses.", "r²SCAN+rVV10": 1.731, "r²SCAN": 1.483, "PBEsol": 1.38, "LDA": 1.584, "one-shot HSE06": 1.332}, {"member": "cubic (Fm-3m), (111)", "note": "It keeps its phase only while its symmetry is held.", "r²SCAN+rVV10": 1.61, "r²SCAN": 1.364, "PBEsol": 1.303, "LDA": 1.548, "one-shot HSE06": 1.267}, {"member": "cubic P-43m (the rhombohedral R3m phase before any strain), (111)", "note": "It keeps its phase only while its symmetry is held.", "r²SCAN+rVV10": 1.726, "r²SCAN": 1.486, "PBEsol": 1.413, "LDA": 1.651, "one-shot HSE06": 1.382}, {"member": "monoclinic (P2₁/c), (-111)", "r²SCAN+rVV10": 1.607, "r²SCAN": 1.384, "PBEsol": 1.294, "LDA": 1.502, "one-shot HSE06": 1.266}, {"member": "monoclinic (P2₁/c), (111)", "r²SCAN+rVV10": 1.819, "r²SCAN": 1.59, "PBEsol": 1.497, "LDA": 1.73, "one-shot HSE06": 1.457}, {"member": "non-polar orthorhombic (Pbcn), (111)", "note": "A film that we count as having left this phase is 0.24 J/m² lower in r²SCAN+rVV10. Any faces with which it leaves its phase are passed over, so its faces needn't be those that it has at other thicknesses.", "r²SCAN+rVV10": 1.673, "r²SCAN": 1.46, "PBEsol": 1.347, "LDA": 1.537, "one-shot HSE06": 1.329}, {"member": "polar orthorhombic (Pca2₁), (111)", "note": "Its faces have over 11 μC/cm² of uncancelled charge."}, {"member": "polar orthorhombic (Pmn2₁), (110)", "r²SCAN+rVV10": 1.757, "r²SCAN": 1.51, "PBEsol": 1.419, "LDA": 1.654, "one-shot HSE06": 1.364}, {"member": "tetragonal (P4₂/nmc), (101)", "note": "It keeps its phase only while its symmetry is held.", "r²SCAN+rVV10": 1.781, "r²SCAN": 1.545, "PBEsol": 1.461, "LDA": 1.697, "one-shot HSE06": 1.438}], "agreement": {"margin": 0.02, "all methods": {"on_each_member's_sign": {"agree": 8, "disagree": 0}, "on_each_pair's_order": {"agree": 22, "disagree": 0, "too_close_to_tell": 6}}, "r²SCAN against r²SCAN+rVV10": {"on_each_member's_sign": {"agree": 8, "disagree": 0}, "on_each_pair's_order": {"agree": 26, "disagree": 0, "too_close_to_tell": 2}, "mean_difference": -0.235, "mean_absolute_difference_as_percent_of_the_mean_size": 13.7, "mean_absolute_difference_in_changes_between_members_as_percent_of_their_mean_size": 16.2}, "PBEsol against r²SCAN+rVV10": {"on_each_member's_sign": {"agree": 8, "disagree": 0}, "on_each_pair's_order": {"agree": 25, "disagree": 0, "too_close_to_tell": 3}, "mean_difference": -0.324, "mean_absolute_difference_as_percent_of_the_mean_size": 18.9, "mean_absolute_difference_in_changes_between_members_as_percent_of_their_mean_size": 18.3}, "LDA against r²SCAN+rVV10": {"on_each_member's_sign": {"agree": 8, "disagree": 0}, "on_each_pair's_order": {"agree": 24, "disagree": 0, "too_close_to_tell": 4}, "mean_difference": -0.1, "mean_absolute_difference_as_percent_of_the_mean_size": 5.8, "mean_absolute_difference_in_changes_between_members_as_percent_of_their_mean_size": 37.6}, "one-shot HSE06 against r²SCAN+rVV10": {"on_each_member's_sign": {"agree": 8, "disagree": 0}, "on_each_pair's_order": {"agree": 23, "disagree": 0, "too_close_to_tell": 5}, "mean_difference": -0.359, "mean_absolute_difference_as_percent_of_the_mean_size": 20.9, "mean_absolute_difference_in_changes_between_members_as_percent_of_their_mean_size": 27.5}}}, {"quantity": "the film's energy over the compound's usual crystal, in meV per cation", "methods_and_checks": ["Single points, in VASP unless another code is named, on r²SCAN+rVV10 structures that the learned potential PET-MAD searched, at 0 K with static nuclei. One-shot HSE06 is HSE06's energy and levels on r²SCAN+rVV10's orbitals, without self-consistency. r²SCAN+rVV10's bare surface energies, as means over Wulff shapes, against 17 measured on oxides, nearly all by calorimetry on powders: 28% off on average (our mark is 25%), and 7 are too large in size; the changes between them are 79% off (mark 50%), and 37 of 49 go the right way. This missed our marks. The measurements disagree too: monoclinic ZrO2 has 3.45 J/m² by its heat of solution (Radha et al., 2009), and 1.93 by that of adsorbing water (Drazin and Castro, 2015). r²SCAN+rVV10's shifts of the outer atoms, against 18 from diffraction on TiO2, Al2O3, MgO and ZnO: 64% off on average (our mark is 40%), and 12 are too large in size; 16 of 18 have the right sign. This missed our marks. A search with twice the effort, from another seed, found a lower form, by over 0.02 J/m², in 0 of 40 bare films that keep their phase. The largest gain was 0.00 J/m², or 0% of their mean surface energy. The records give the forms so found, but a film with no such start may have missed as much."], "members": [{"member": "antipolar orthorhombic (Pbca), (211)", "note": "A film that we count as having left this phase is 0.14 J/m² lower in r²SCAN+rVV10. Any faces with which it leaves its phase are passed over, so its faces needn't be those that it has at other thicknesses.", "r²SCAN+rVV10": 611.2, "r²SCAN": 545.8, "PBEsol": 520.0, "LDA": 604.7, "one-shot HSE06": 519.7}, {"member": "cubic (Fm-3m), (111)", "note": "It keeps its phase only while its symmetry is held.", "r²SCAN+rVV10": 729.8, "r²SCAN": 680.1, "PBEsol": 636.8, "LDA": 701.1, "one-shot HSE06": 664.4}, {"member": "cubic P-43m (the rhombohedral R3m phase before any strain), (111)", "note": "It keeps its phase only while its symmetry is held.", "r²SCAN+rVV10": 710.1, "r²SCAN": 654.6, "PBEsol": 618.7, "LDA": 690.5, "one-shot HSE06": 638.0}, {"member": "monoclinic (P2₁/c), (-111)", "r²SCAN+rVV10": 540.6, "r²SCAN": 462.3, "PBEsol": 446.6, "LDA": 547.9, "one-shot HSE06": 431.7}, {"member": "monoclinic (P2₁/c), (111)", "r²SCAN+rVV10": 649.2, "r²SCAN": 562.5, "PBEsol": 537.5, "LDA": 646.5, "one-shot HSE06": 521.9}, {"member": "non-polar orthorhombic (Pbcn), (111)", "note": "A film that we count as having left this phase is 0.24 J/m² lower in r²SCAN+rVV10. Any faces with which it leaves its phase are passed over, so its faces needn't be those that it has at other thicknesses.", "r²SCAN+rVV10": 723.2, "r²SCAN": 616.8, "PBEsol": 625.0, "LDA": 772.1, "one-shot HSE06": 553.9}, {"member": "polar orthorhombic (Pca2₁), (111)", "note": "Its faces have over 11 μC/cm² of uncancelled charge.", "r²SCAN+rVV10": 643.1, "r²SCAN": 577.4, "PBEsol": 552.5, "LDA": 633.9, "one-shot HSE06": 549.6}, {"member": "polar orthorhombic (Pmn2₁), (110)", "r²SCAN+rVV10": 719.1, "r²SCAN": 648.4, "PBEsol": 615.7, "LDA": 708.3, "one-shot HSE06": 622.5}, {"member": "tetragonal (P4₂/nmc), (101)", "note": "It keeps its phase only while its symmetry is held.", "r²SCAN+rVV10": 695.9, "r²SCAN": 635.5, "PBEsol": 605.8, "LDA": 683.7, "one-shot HSE06": 614.7}], "agreement": {"margin": 3.0, "all methods": {"on_each_member's_sign": {"agree": 9, "disagree": 0}, "on_each_pair's_order": {"agree": 28, "disagree": 7, "too_close_to_tell": 1}}, "r²SCAN against r²SCAN+rVV10": {"on_each_member's_sign": {"agree": 9, "disagree": 0}, "on_each_pair's_order": {"agree": 31, "disagree": 5}, "mean_difference": -71.0, "mean_absolute_difference_as_percent_of_the_mean_size": 10.6, "mean_absolute_difference_in_changes_between_members_as_percent_of_their_mean_size": 27.7}, "PBEsol against r²SCAN+rVV10": {"on_each_member's_sign": {"agree": 9, "disagree": 0}, "on_each_pair's_order": {"agree": 34, "disagree": 1, "too_close_to_tell": 1}, "mean_difference": -96.0, "mean_absolute_difference_as_percent_of_the_mean_size": 14.3, "mean_absolute_difference_in_changes_between_members_as_percent_of_their_mean_size": 10.8}, "LDA against r²SCAN+rVV10": {"on_each_member's_sign": {"agree": 9, "disagree": 0}, "on_each_pair's_order": {"agree": 34, "disagree": 2}, "mean_difference": -3.72, "mean_absolute_difference_as_percent_of_the_mean_size": 2.4, "mean_absolute_difference_in_changes_between_members_as_percent_of_their_mean_size": 31.7}, "one-shot HSE06 against r²SCAN+rVV10": {"on_each_member's_sign": {"agree": 9, "disagree": 0}, "on_each_pair's_order": {"agree": 30, "disagree": 5, "too_close_to_tell": 1}, "mean_difference": -101.0, "mean_absolute_difference_as_percent_of_the_mean_size": 15.0, "mean_absolute_difference_in_changes_between_members_as_percent_of_their_mean_size": 49.1}}}, {"quantity": "the film's gap, in eV", "methods_and_checks": ["Single points, in VASP unless another code is named, on r²SCAN+rVV10 structures that the learned potential PET-MAD searched, at 0 K with static nuclei. One-shot HSE06 is HSE06's energy and levels on r²SCAN+rVV10's orbitals, without self-consistency. The crystals' ionisation energies in HSE06, one-shot or self-consistent, against 9 from photoemission on oxides and GaN: 7% off on average (our mark is 10%), and 3 are too large in size; the changes between them are 71% off (mark 50%), and 24 of 27 go the right way. This missed our marks. A search with twice the effort, from another seed, found a lower form, by over 0.02 J/m², in 0 of 40 bare films that keep their phase. The largest gain was 0.00 J/m², or 0% of their mean surface energy. The records give the forms so found, but a film with no such start may have missed as much. One-shot gaps are wider than self-consistent ones by 10% in TiO2, 32% in CeO2, and within 5% of them in our other compounds that had both."], "members": [{"member": "antipolar orthorhombic (Pbca), (211)", "note": "A film that we count as having left this phase is 0.14 J/m² lower in r²SCAN+rVV10. Any faces with which it leaves its phase are passed over, so its faces needn't be those that it has at other thicknesses.", "r²SCAN+rVV10": 3.98, "one-shot HSE06": 5.17}, {"member": "cubic (Fm-3m), (111)", "note": "It keeps its phase only while its symmetry is held.", "r²SCAN+rVV10": 4.41, "one-shot HSE06": 5.59}, {"member": "cubic P-43m (the rhombohedral R3m phase before any strain), (111)", "note": "It keeps its phase only while its symmetry is held.", "r²SCAN+rVV10": 4.21, "one-shot HSE06": 5.47}, {"member": "monoclinic (P2₁/c), (-111)", "r²SCAN+rVV10": 4.3, "one-shot HSE06": 5.51}, {"member": "monoclinic (P2₁/c), (111)", "r²SCAN+rVV10": 4.52, "one-shot HSE06": 5.75}, {"member": "non-polar orthorhombic (Pbcn), (111)", "note": "A film that we count as having left this phase is 0.24 J/m² lower in r²SCAN+rVV10. Any faces with which it leaves its phase are passed over, so its faces needn't be those that it has at other thicknesses.", "r²SCAN+rVV10": 4.34, "one-shot HSE06": 5.56}, {"member": "polar orthorhombic (Pca2₁), (111)", "note": "Its faces have over 11 μC/cm² of uncancelled charge.", "r²SCAN+rVV10": 3.69, "one-shot HSE06": 4.89}, {"member": "polar orthorhombic (Pmn2₁), (110)", "r²SCAN+rVV10": 3.91, "one-shot HSE06": 5.15}, {"member": "tetragonal (P4₂/nmc), (101)", "note": "It keeps its phase only while its symmetry is held.", "r²SCAN+rVV10": 4.65, "one-shot HSE06": 5.93}], "agreement": {"margin": 0.05, "one-shot HSE06 against r²SCAN+rVV10": {"on_each_member's_sign": {"agree": 9, "disagree": 0}, "on_each_pair's_order": {"agree": 32, "disagree": 0, "too_close_to_tell": 4}, "mean_difference": 1.22, "mean_absolute_difference_as_percent_of_the_mean_size": 29.0, "mean_absolute_difference_in_changes_between_members_as_percent_of_their_mean_size": 10.7}}}, {"quantity": "the crystal's ionisation energy through the film's faces, as their mean, in eV", "methods_and_checks": ["Single points, in VASP unless another code is named, on r²SCAN+rVV10 structures that the learned potential PET-MAD searched, at 0 K with static nuclei. One-shot HSE06 is HSE06's energy and levels on r²SCAN+rVV10's orbitals, without self-consistency. The crystals' ionisation energies in HSE06, one-shot or self-consistent, against 9 from photoemission on oxides and GaN: 7% off on average (our mark is 10%), and 3 are too large in size; the changes between them are 71% off (mark 50%), and 24 of 27 go the right way. This missed our marks. A search with twice the effort, from another seed, found a lower form, by over 0.02 J/m², in 0 of 40 bare films that keep their phase. The largest gain was 0.00 J/m², or 0% of their mean surface energy. The records give the forms so found, but a film with no such start may have missed as much. One-shot gaps are wider than self-consistent ones by 10% in TiO2, 32% in CeO2, and within 5% of them in our other compounds that had both."], "members": [{"member": "antipolar orthorhombic (Pbca), (211)", "note": "A film that we count as having left this phase is 0.14 J/m² lower in r²SCAN+rVV10. Any faces with which it leaves its phase are passed over, so its faces needn't be those that it has at other thicknesses.", "r²SCAN+rVV10": 7.13, "one-shot HSE06": 7.88}, {"member": "cubic (Fm-3m), (111)", "note": "It keeps its phase only while its symmetry is held.", "r²SCAN+rVV10": 6.94, "one-shot HSE06": 7.64}, {"member": "cubic P-43m (the rhombohedral R3m phase before any strain), (111)", "note": "It keeps its phase only while its symmetry is held.", "r²SCAN+rVV10": 7.42, "one-shot HSE06": 8.13}, {"member": "monoclinic (P2₁/c), (-111)", "r²SCAN+rVV10": 7.1, "one-shot HSE06": 7.83}, {"member": "monoclinic (P2₁/c), (111)", "r²SCAN+rVV10": 7.15, "one-shot HSE06": 7.88}, {"member": "non-polar orthorhombic (Pbcn), (111)", "note": "A film that we count as having left this phase is 0.24 J/m² lower in r²SCAN+rVV10. Any faces with which it leaves its phase are passed over, so its faces needn't be those that it has at other thicknesses.", "r²SCAN+rVV10": 7.6, "one-shot HSE06": 8.35}, {"member": "polar orthorhombic (Pca2₁), (111)", "note": "Its faces have over 11 μC/cm² of uncancelled charge."}, {"member": "polar orthorhombic (Pmn2₁), (110)", "r²SCAN+rVV10": 7.25, "one-shot HSE06": 8.01}, {"member": "tetragonal (P4₂/nmc), (101)", "note": "It keeps its phase only while its symmetry is held.", "r²SCAN+rVV10": 7.45, "one-shot HSE06": 8.14}], "agreement": {"margin": 0.05, "one-shot HSE06 against r²SCAN+rVV10": {"on_each_member's_sign": {"agree": 8, "disagree": 0}, "on_each_pair's_order": {"agree": 24, "disagree": 0, "too_close_to_tell": 4}, "mean_difference": 0.728, "mean_absolute_difference_as_percent_of_the_mean_size": 10.0, "mean_absolute_difference_in_changes_between_members_as_percent_of_their_mean_size": 11.7}}}, {"quantity": "the mean surface stress, in N/m", "methods_and_checks": ["Single points, in VASP unless another code is named, on r²SCAN+rVV10 structures that the learned potential PET-MAD searched, at 0 K with static nuclei. One-shot HSE06 is HSE06's energy and levels on r²SCAN+rVV10's orbitals, without self-consistency. It hasn't been checked against measurements. A search with twice the effort, from another seed, found a lower form, by over 0.02 J/m², in 0 of 40 bare films that keep their phase. The largest gain was 0.00 J/m², or 0% of their mean surface energy. The records give the forms so found, but a film with no such start may have missed as much."], "members": [{"member": "antipolar orthorhombic (Pbca), (211)", "note": "A film that we count as having left this phase is 0.14 J/m² lower in r²SCAN+rVV10. Any faces with which it leaves its phase are passed over, so its faces needn't be those that it has at other thicknesses.", "r²SCAN+rVV10": -0.03}, {"member": "cubic (Fm-3m), (111)", "note": "It keeps its phase only while its symmetry is held.", "r²SCAN+rVV10": 5.87}, {"member": "cubic P-43m (the rhombohedral R3m phase before any strain), (111)", "note": "It keeps its phase only while its symmetry is held.", "r²SCAN+rVV10": 5.39}, {"member": "monoclinic (P2₁/c), (-111)", "r²SCAN+rVV10": 3.42}, {"member": "monoclinic (P2₁/c), (111)", "r²SCAN+rVV10": 2.75}, {"member": "non-polar orthorhombic (Pbcn), (111)", "note": "A film that we count as having left this phase is 0.24 J/m² lower in r²SCAN+rVV10. Any faces with which it leaves its phase are passed over, so its faces needn't be those that it has at other thicknesses.", "r²SCAN+rVV10": 0.77}, {"member": "polar orthorhombic (Pca2₁), (111)", "note": "Its faces have over 11 μC/cm² of uncancelled charge."}, {"member": "polar orthorhombic (Pmn2₁), (110)", "r²SCAN+rVV10": 1.85}, {"member": "tetragonal (P4₂/nmc), (101)", "note": "It keeps its phase only while its symmetry is held.", "r²SCAN+rVV10": 5.29}]}, {"quantity": "the vacuum's level beside the polarisation's negative face, over that beside its positive one, in eV", "methods_and_checks": ["Single points, in VASP unless another code is named, on r²SCAN+rVV10 structures that the learned potential PET-MAD searched, at 0 K with static nuclei. One-shot HSE06 is HSE06's energy and levels on r²SCAN+rVV10's orbitals, without self-consistency. It hasn't been checked against measurements. A search with twice the effort, from another seed, found a lower form, by over 0.02 J/m², in 0 of 40 bare films that keep their phase. The largest gain was 0.00 J/m², or 0% of their mean surface energy. The records give the forms so found, but a film with no such start may have missed as much."], "members": [{"member": "cubic P-43m (the rhombohedral R3m phase before any strain), (111)", "note": "It keeps its phase only while its symmetry is held.", "r²SCAN+rVV10": -0.04, "r²SCAN": -0.04, "PBEsol": -0.06, "LDA": -0.06}, {"member": "polar orthorhombic (Pca2₁), (111)", "note": "Its faces have over 11 μC/cm² of uncancelled charge.", "r²SCAN+rVV10": 0.81, "r²SCAN": 0.81, "PBEsol": 0.73, "LDA": 0.73}], "agreement": {"margin": 0.05, "all methods": {"on_each_member's_sign": {"agree": 1, "disagree": 0, "too_close_to_tell": 1}, "on_each_pair's_order": {"agree": 1, "disagree": 0}}, "r²SCAN against r²SCAN+rVV10": {"on_each_member's_sign": {"agree": 1, "disagree": 0, "too_close_to_tell": 1}, "on_each_pair's_order": {"agree": 1, "disagree": 0}, "mean_difference": 0.0, "mean_absolute_difference_as_percent_of_the_mean_size": 0.0, "mean_absolute_difference_in_changes_between_members_as_percent_of_their_mean_size": 0.0}, "PBEsol against r²SCAN+rVV10": {"on_each_member's_sign": {"agree": 1, "disagree": 0, "too_close_to_tell": 1}, "on_each_pair's_order": {"agree": 1, "disagree": 0}, "mean_difference": -0.05, "mean_absolute_difference_as_percent_of_the_mean_size": 11.8, "mean_absolute_difference_in_changes_between_members_as_percent_of_their_mean_size": 7.1}, "LDA against r²SCAN+rVV10": {"on_each_member's_sign": {"agree": 1, "disagree": 0, "too_close_to_tell": 1}, "on_each_pair's_order": {"agree": 1, "disagree": 0}, "mean_difference": -0.05, "mean_absolute_difference_as_percent_of_the_mean_size": 11.8, "mean_absolute_difference_in_changes_between_members_as_percent_of_their_mean_size": 7.1}}}, {"quantity": "the polar shift in the film's middle, as a percentage of the crystal's", "methods_and_checks": ["Single points, in VASP unless another code is named, on r²SCAN+rVV10 structures that the learned potential PET-MAD searched, at 0 K with static nuclei. One-shot HSE06 is HSE06's energy and levels on r²SCAN+rVV10's orbitals, without self-consistency. It hasn't been checked against measurements. A search with twice the effort, from another seed, found a lower form, by over 0.02 J/m², in 0 of 40 bare films that keep their phase. The largest gain was 0.00 J/m², or 0% of their mean surface energy. The records give the forms so found, but a film with no such start may have missed as much."], "members": [{"member": "polar orthorhombic (Pca2₁), (111)", "note": "Its faces have over 11 μC/cm² of uncancelled charge.", "r²SCAN+rVV10": 67.0}, {"member": "polar orthorhombic (Pmn2₁), (110)", "r²SCAN+rVV10": 102.0}]}]}